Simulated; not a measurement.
{"formula": "Ca3Mg7Ag2", "space_group": "R-3m", "property": "orbital make-up of the electronic states", "method": {"name": "r²SCAN, with Löwdin's projections of the states", "program": "our DFT code", "known_error": "In our tests on 61 crystals, our DFT code and VASP agreed within 0.05 eV on a centre and 1 point on a share nine times in ten, but another choice of orbitals often changes a share by 10 to 60% of itself, and typically moves a centre by 0.1 eV, or by 0.3 for an early metal's d and 0.7 for a metal's p."}, "notes": ["Our DFT code projects the states on free atoms' orbitals, made orthogonal by Löwdin's method, and our own script averages over energy, so counts and shares are approximate.", "A shell's centre is the mean energy of the middle 80% of its filled states, over all its element's atoms, and its marks are the means around their 10% and 90% points. Its count includes its share of the bonds, so a formally empty shell has one too.", "Energies are from the Fermi level, and states are counted down to −12 eV. A shell may have gaps between its marks, so its centre is a mean and needn't be a level. Weight in a distant band can pull a mark far out, and the centre too.", "Densities of states are of both spins, and are converged to about 5%, except beside narrow peaks and in dips. Those at the Fermi level are averaged over about 0.1 eV, so beside a steep edge they take in its tail.", "The empty d shell of Ca is projected on for the shares, and not for the counts.", "The d shell of Ca is wide enough to take in part of the neighbours' states, so its weight at the Fermi level can be too high."], "caution": "Some of these results are doubtful; see the notes after them.", "values": {"filled_shells": {"Ag 4d": {"electrons_per_atom": 9.9, "centre_eV": -5.2, "lower_mark_eV": -5.5, "upper_mark_eV": -4.6}}, "states_at_the_fermi_level_per_eV_per_atom": 0.55, "mean_states_per_eV_per_atom_in_ranges_from_the_fermi_level": {"−1.5 to 0 eV": 0.46, "−0.3 to 0 eV": 0.54, "0 to 0.3 eV": 0.58, "0 to 1.5 eV": 0.55}, "shares_at_the_fermi_level_percent": {"Ca 3d": 34, "Ag 4d": 1, "the rest": 65}, "states_at_the_fermi_level_per_eV_per_atom_of_its_element": {"Ca 3d": 0.75, "Ag 4d": 0.028}}, "structure": {"cell": {"a": 6.103, "c": 28.634}, "sites": [["Ca", "3a", 0, 0, 0], ["Ca", "6c", 0, 0, 0.1441], ["Mg", "3b", 0, 0, 0.5], ["Mg", "18h", 0.166, 0.834, 0.2563], ["Ag", "6c", 0, 0, 0.3334]], "relaxed_in": "r²SCAN", "starting_structure": "a calculated one from the Alexandria database"}, "ground_state": {"method": "r²SCAN", "program": "our DFT code", "energy_above_hull_meV_per_atom": 34, "magnetic_order": "none"}, "notes_on_the_results": {"notes": ["Within 1.5 eV of the Fermi level the density of states, per eV and atom and averaged over about 0.1 eV, is highest (0.62) at the upper end of that range. Within 1.5 eV of the Fermi level it is lowest (0.32) at −1.20 eV.", "The rest of the states lies in shells that aren't named, such as most elements' outer s, or in no orbital, as between the atoms. At the Fermi level it is so large that the named shells are a poor description. Most metals' empty p shells aren't projected on, so their neighbours' counts and shares take in part of that weight."]}, "run_times": {"this_property": ["Our DFT code, r²SCAN single point with density of states, 2 runs (12 atoms, 7×7×7 k-mesh, 13×13×13 k-mesh for the density of states): 28 to 30 s each on 16 vCPUs (AMD EPYC).", "Of these, the runs added for the analysis of the shells (methods run: r²SCAN) used 8.0 vCPU-minutes.", "Of these, the runs added for the analysis of the Fermi level (methods run: r²SCAN) used 7.5 vCPU-minutes.", "A calculation may also rest on runs that weren't added for it."]}}